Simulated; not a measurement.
{"formula": "VP4", "space_group": "C2/c", "property": "lattice thermal conductivity", "of": {"temperature_K": 600}, "method": {"name": "the phonons' Boltzmann equation with three-phonon, four-phonon and isotope scattering but none by spins, and wave-like tunnelling between branches, on forces from r²SCAN", "program": "The DFT code, phono3py 4.13 and FourPhonon 1.3, with our own scripts for the force constants", "known_error": "In our test of r²SCAN near 300 K on 44 crystals that are bonded in three dimensions, it lay typically 13% above single crystals' measured values and 50% above polycrystals', and one in ten was off by a factor of 2. None of those was a metal or a magnet, or held hydrogen."}, "notes": ["The conductivity is a mean over directions, for the perfect lattice as it is at 0 K, whether or not that survives to this temperature.", "The force constants were fitted to the forces in 70 randomly displaced supercells, with Born charges found by perturbation theory with PBEsol+U, on the crystal as relaxed in that, with a U of 2.4 eV on V.", "The forces are those of the antiferromagnetic state that was calculated, at 0 K. Heat that the spins carry is left out, and so is their scattering of phonons. That scattering would lower the lattice's part, above all where the spins are disordered. In our test at 300 K, MnF₂, MnO and MnTe, and NiO and Fe₂O₃ with a U, came out at 0.7 to 1.4 times their measured conductivities, but Cr₂O₃ at 3.4 times.", "The strongest bonds set the cubic forces' share, which says little of a loosely held atom.", "The carriers' medians are weighted by the heat that each mode carries, and that of the free path needn't be the product of the other two. These medians follow whichever modes still carry the heat, so more scattering can raise them.", "The carriers' speed along a direction is only its part that way, and the figures that name no direction are of the mean.", "Branches are counted from the lowest at each wavevector.", "The phonons' mesh has 990 wavevectors, and a listed mode's share of the heat is that of all its equivalent wavevectors together. The modes nearest Γ also stand for the longer waves that the mesh misses, so their shares, and those of the lowest frequencies, depend on the mesh.", "Tunnelling between branches is in the conductivity, and is left out of the shares of the heat and of the medians.", "The grains' walls are taken to scatter every phonon. The values by axis within one grain have the bulk crystal's tunnelling.", "An element's sites are numbered in the order in which the structure lists them.", "The heat capacity and the diffusivity too are the vibrations' alone.", "Wavevectors q are in the reciprocal axes of the conventional cell. After ≡ comes the shortest equivalent one.", "The remaining notes are on the crystal's structure and ground state.", "r²SCAN can choose the wrong magnetic order, or give one to a crystal that really has none."], "caution": "The crystal's structure or ground state is in some doubt; see the notes after the results.", "structure": {"cell": {"a": 5.308, "b": 11.088, "c": 6.072, "beta": 112.01}, "sites": [["V", "4e", 0, 0.0678, 0.25], ["P", "8f", 0.2227, 0.4112, 0.3228], ["P", "8f", 0.223, 0.2705, 0.8135]], "relaxed_in": "r²SCAN", "starting_structure": "a measured one from the Crystallography Open Database"}, "values": {"conductivity_W_per_m_K": 12, "conductivity_by_axis_W_per_m_K": {"a": 16, "b": 8.1, "c": 10}, "principal_conductivities_W_per_m_K": [8.1, 10, 17], "isotopically_pure_conductivity_W_per_m_K": 12, "conductivity_in_100_nm_grains_W_per_m_K": 8.3, "conductivity_by_axis_within_one_100_nm_grain_W_per_m_K": {"a": 11, "b": 5.3, "c": 7.7}, "frequency_below_which_heat_is_carried_in_100_nm_grains_cm-1": {"50%": 125, "90%": 261}, "percent_of_heat_by_the_lowest_three_branches_in_100_nm_grains": 61, "lattice_thermal_diffusivity_mm2_per_s": 5.0, "isochoric_heat_capacity_MJ_per_m3_K": 2.38, "heat_carriers": {"median_free_path_nm": 29, "median_speed_km_per_s": 4.1, "median_lifetime_ps": 6.7, "percent_of_heat_capacity_that_carries_half_the_heat": 2.0}, "heat_carriers_along_the_best_direction": {"median_speed_km_per_s": 3.3, "median_lifetime_ps": 7.0, "percent_of_heat_capacity_that_carries_half_the_heat": 1.2}, "heat_carriers_along_the_worst_direction": {"median_speed_km_per_s": 3.1, "median_lifetime_ps": 8.6, "percent_of_heat_capacity_that_carries_half_the_heat": 0.51}, "frequency_below_which_heat_is_carried_cm-1": {"50%": 102, "90%": 232}, "percent_of_heat_by_frequency_cm-1": {"0 to 50": 18, "50 to 100": 30, "100 to 150": 23, "150 to 200": 11, "200 to 250": 9, "250 to 300": 6, "over 300": 3}, "percent_of_heat_by_branch": {"1": 23, "2": 27, "3": 21, "4": 4, "5": 3, "6": 3, "7 to 30": 19}, "modes_that_carry_the_most_heat": [{"branch": 2, "at": "q = (1/11, 1/5, −1/9)", "equivalent_wavevectors": 4, "frequency_cm-1": 39, "speed_km_per_s": 4.1, "lifetime_ps": 100, "percent_of_heat": 2.4}, {"branch": 3, "at": "q = (1/11, 0, 0)", "equivalent_wavevectors": 2, "frequency_cm-1": 52, "speed_km_per_s": 8.3, "lifetime_ps": 36, "percent_of_heat": 1.9}, {"branch": 2, "at": "q = (1/11, 1/5, 0)", "equivalent_wavevectors": 4, "frequency_cm-1": 42, "speed_km_per_s": 4.9, "lifetime_ps": 50, "percent_of_heat": 1.7}, {"branch": 3, "at": "q = (1/11, 0, −1/9)", "equivalent_wavevectors": 2, "frequency_cm-1": 47, "speed_km_per_s": 7.4, "lifetime_ps": 37, "percent_of_heat": 1.6}, {"branch": 3, "at": "q = (0, 1/5, 0)", "equivalent_wavevectors": 2, "frequency_cm-1": 44, "speed_km_per_s": 7.2, "lifetime_ps": 36, "percent_of_heat": 1.5}, {"branch": 3, "at": "q = (0, 1/5, 1/9)", "equivalent_wavevectors": 4, "frequency_cm-1": 54, "speed_km_per_s": 7.0, "lifetime_ps": 17, "percent_of_heat": 1.2}, {"branch": 3, "at": "q = (1/11, 1/5, 0)", "equivalent_wavevectors": 4, "frequency_cm-1": 71, "speed_km_per_s": 8.1, "lifetime_ps": 12, "percent_of_heat": 1.0}, {"branch": 2, "at": "q = (0, 1/5, 1/9)", "equivalent_wavevectors": 4, "frequency_cm-1": 46, "speed_km_per_s": 6.0, "lifetime_ps": 20, "percent_of_heat": 1.0}], "heat_capacity_weighted_anharmonic_linewidth_percent_of_frequency": 1.1, "cubic_forces_at_classical_thermal_displacements_percent_of_harmonic": 21, "four_phonon_percent_of_heat_carrying_phonons_scattering": 7, "tunnelling_percent_of_conductivity": 2}, "ground_state": {"method": "r²SCAN", "program": "dft", "energy_above_hull_meV_per_atom": 0, "magnetic_order": "antiferromagnetic"}, "notes_on_the_results": {"notes": ["The direction of the lowest principal value lies along b.", "The conductivity would be 9% higher without four-phonon scattering, and 3% lower in the relaxation-time approximation.", "Our own correction for the longest sound waves, which phono3py's mesh samples poorly, gives 9% of the conductivity.", "By the fitted force constants, the lowest optical mode at Γ is 146 cm⁻¹, moving the atoms mostly along b, with 73% of its kinetic energy on P (37% on P1 and 36% on P2) and 27% on V; and the lowest mode of the waves that double the cell, at the zone-boundary point q = (1, 0, 0) ≡ (0, 1, 0), is 33 cm⁻¹, moving the atoms mostly along c, with 64% of its kinetic energy on P (41% on P2 and 23% on P1) and 36% on V. Under 40 cm⁻¹ the fit can be off by tens of cm⁻¹, and can hide a weak instability.", "A separate calculation of its harmonic spectrum, by frozen waves, found no imaginary mode at its own wavevectors.", "The remaining notes are on the crystal's structure and ground state.", "Calculated moments can open a gap as narrow as this crystal's in one that is really a metal, as r²SCAN's do in TaSe₂, though a real gap may also be wider."]}, "run_times": {"this_property": ["Drawing of randomly displaced supercells: 2 s on 4 vCPUs (Intel Xeon).", "r²SCAN single point, 74 runs (spin-polarised): from 32 s (60 atoms, 16 k-points) to 5.1 min (100 atoms, 48 k-points) on 16 vCPUs, summing to 1.7 h.", "PBEsol+U single point (20 atoms, 24 k-points, spin-polarised): 12 s on 4 vCPUs (AMD EPYC).", "PBEsol+U single point, 2 runs (20 atoms, spin-polarised): 10 s (126 k-points) and 14 s (128 k-points) on 16 vCPUs (AMD EPYC).", "PBEsol+U relaxation (20 atoms, 60 k-points, spin-polarised, 6 steps): 14 s on 16 vCPUs (AMD EPYC).", "PBEsol+U single point with band energies, 3 runs (20 atoms, 126 k-points, spin-polarised): from 10 s (bands at 36 k-points) to 32 s (bands at 147 k-points) on 16 vCPUs (AMD EPYC), summing to 53 s.", "PBEsol+U DFPT permittivity and Born charges with their ground state (20 atoms, 126 k-points, 864-point k-mesh for the field's response in a reduced basis, spin-polarised): 13 min on 32 vCPUs (Intel Xeon).", "phono3py and FourPhonon, phonon Boltzmann transport with three-phonon scattering and randomly sampled four-phonon processes, after a fit of force constants to given forces (10 atoms, 990 three-phonon q-points): 6.4 min on 16 vCPUs (AMD EPYC).", "Together these used 37 vCPU-hours."]}}